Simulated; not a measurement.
{"material": "amorphous SiO₂/largely crystalline HfO₂ with an oxide layer of 75% Li and 25% W", "family": "dipole layers between amorphous silica and largely crystalline hafnia", "design": {"dopant": "Li", "codopant": "W", "share": 25}, "added_cations_1e14_per_cm2": {"Li": 5.44, "W": 1.81}, "method": "Learned potentials made this structure. NEP89 quenched the two films, and PET-MAD relaxed them, and then, with every mass set to 25 u, melted the middle of the stack at 5000 K, held it at 3200 K for 4.5 ps, cooled it to 1400 K in 9 ps and then to 100 K, and relaxed it. r²SCAN at 500 eV (PAW, Γ point, dipole correction) then relaxed it for up to 12 steps, towards 0.12 eV/Å. Atoms tagged 0 stayed where the potentials put them, and those tagged 2 moved as one body. The undoped stacks' and crystalline oxides' values were calculated beforehand in the DFT code, with the same PAW files. A threshold shift is the vacuum step of a blank, which is the same stack with a layer of HfO₂, less this stack's.", "check_against_measurements": "This method missed its check: for six elements, differences between mean shifts were 0.32 V off, where 0.25 was allowed and predicting no change gives 0.44. That supports a large change's direction, and not its size. The other quantities are unchecked. No measured shift was compared for Li. No measured shift was compared for W.", "limits": "There is no silicon channel, gate metal or fixed charge, and the layer was put at the interface by hand. The potentials have no explicit long-range electrostatics. PET-MAD's energies favour large dipoles more than r²SCAN's do, so it probably exaggerates differences between layers. The slab's free faces can set its gap. The melt's height is fixed by an assumed volume for each oxide, which the added thickness mostly repeats.", "note": "This is one small glass. Its step scatters from glass to glass by 0.6 to 1.2 V, depending on the layer, so only the mean of many is a prediction. A state's shares are as the DFT code divides it among the atoms, and another division would give other shares.", "zero_of_the_shifts": "The blank only adds HfO₂ to HfO₂, which should shift nothing, yet its vacuum step lies 0.26 ± 0.05 V from that of the stack with no layer, for an unknown cause. So the zero of these shifts is unsure by about that much, and those from the blank were mostly more negative than the measured ones.", "threshold_shift_of_all_cells_V": {"mean": -0.741, "standard_error": 0.079, "cells": 127, "mean_from_the_stack_with_no_layer": -0.474}, "r2SCAN": {"vacuum_step_hafnia_less_silica_eV": -1.434, "slab_gap_eV": 3.295, "highest_filled_state_shares": {"O": 0.95, "Si": 0.0, "Hf": 0.04, "W": 0.0, "Li": 0.01}, "lowest_empty_state_shares": {"O": 0.36, "Si": 0.0, "Hf": 0.06, "W": 0.56, "Li": 0.01}, "threshold_shift_V": 0.069, "largest_force_left_eV_per_angstrom": 0.069, "dopants": {"Li": {"effective_coordination_number": 3.57, "oxygen_bond_angstrom": 1.995, "share_of_its_oxygens_on_Si": 0.35, "share_of_its_oxygens_on_Hf": 0.7}, "W": {"effective_coordination_number": 4.08, "oxygen_bond_angstrom": 1.809, "share_of_its_oxygens_on_Si": 0.11, "share_of_its_oxygens_on_Hf": 0.56}}, "Si_O_Si_bridges": 42, "oxygens_on_one_Si": 12, "O_O_bonds": 0}, "structure_from_the_learned_potentials": {"cell_angstrom": [10.5, 10.5, 28.0], "elements": "O O O O O Si Si O Si Si Si Si O O O O O O Si O O O Si O Si Si O Si Si O O O O O O Si O O O O Si O O O O Si Si Si O O O Si Si Si O O O O O O O Si O O O Si O O Si Si O O Hf O O O Hf Hf O O O O Hf O O Hf O O Hf O Hf O O O Hf O O O O O Hf Hf O O O O O O O Hf O O O O O O O Hf Hf Hf Hf O O O O O Hf O O Hf Hf O O Hf Hf O O Hf Hf O Hf Hf O O O O O W Li Li O Li O Li O O O Li Li W O", "tags": "00011101110100101100001110110011101000110001010010101100001001111000111112211211212111211122221112222112222221121112112221112222221211211211122111111111111111111", "positions_angstrom": [[0.65, 7.372, 8.556], [7.923, 1.244, 8.785], [8.606, 9.774, 5.772], [4.63, 1.55, 14.191], [2.973, 0.758, 10.894], [8.368, 6.456, 9.764], [7.054, 9.508, 6.215], [6.908, 3.652, 10.038], [8.049, 2.851, 9.146], [3.893, 5.261, 12.573], [3.577, 5.791, 7.147], [2.631, 7.148, 14.556], [9.646, 9.429, 8.08], [1.666, 3.479, 5.22], [9.082, 7.88, 10.046], [0.365, 2.667, 7.318], [0.391, 1.013, 13.897], [10.47, 3.795, 15.52], [6.63, 6.561, 6.95], [2.725, 1.775, 6.842], [2.504, 6.864, 6.548], [7.392, 6.573, 8.395], [3.19, 7.68, 17.564], [0.411, 1.06, 11.325], [6.692, 4.705, 11.32], [6.426, 0.661, 8.522], [5.375, 0.711, 9.754], [10.303, 3.947, 10.582], [10.016, 9.482, 6.512], [9.395, 3.806, 5.448], [9.405, 2.773, 9.966], [9.549, 5.312, 10.039], [3.307, 7.078, 16.055], [0.58, 0.2, 6.329], [5.121, 2.123, 11.869], [1.262, 1.297, 7.331], [8.175, 3.65, 7.76], [7.003, 2.709, 5.521], [7.274, 3.985, 12.628], [2.791, 5.101, 11.365], [0.353, 3.848, 6.172], [1.536, 0.612, 8.76], [5.041, 6.431, 7.239], [10.432, 3.424, 12.174], [3.737, 4.37, 6.401], [0.439, 5.324, 15.471], [5.783, 1.675, 5.83], [3.136, 2.977, 5.836], [7.372, 6.136, 10.977], [4.432, 2.27, 5.103], [3.744, 3.079, 9.817], [7.929, 3.869, 6.174], [2.752, 4.412, 9.873], [1.463, 0.331, 10.354], [6.676, 9.743, 7.788], [6.801, 7.912, 6.045], [5.627, 1.62, 7.465], [6.175, 0.134, 5.389], [6.912, 9.22, 18.774], [0.434, 5.36, 6.788], [0.163, 8.031, 6.095], [10.336, 8.559, 9.283], [0.865, 9.298, 10.309], [5.216, 5.269, 11.632], [1.845, 8.581, 17.665], [0.928, 6.899, 7.001], [2.892, 5.455, 8.579], [7.207, 5.324, 6.063], [4.315, 1.689, 10.536], [10.184, 1.805, 12.588], [1.231, 3.873, 9.845], [4.788, 9.023, 14.543], [1.52, 4.932, 18.798], [1.484, 0.129, 20.884], [10.228, 8.234, 22.894], [8.441, 3.888, 17.116], [6.822, 2.603, 17.242], [3.231, 1.546, 21.367], [3.163, 0.404, 15.847], [10.195, 3.998, 18.914], [6.732, 0.176, 22.839], [7.009, 6.572, 14.427], [10.229, 6.794, 21.37], [4.734, 3.175, 17.203], [3.237, 4.006, 19.259], [8.496, 5.189, 18.746], [4.98, 7.909, 21.08], [8.465, 1.308, 17.127], [10.189, 2.613, 17.364], [6.67, 1.282, 19.174], [4.98, 9.382, 22.469], [8.491, 5.381, 20.884], [3.23, 0.177, 22.84], [8.477, 7.907, 21.082], [5.216, 10.345, 18.84], [4.555, 8.576, 17.872], [1.981, 8.609, 14.388], [6.726, 8.235, 22.897], [4.98, 2.66, 21.077], [6.732, 5.425, 22.839], [4.98, 4.132, 22.468], [10.416, 7.79, 17.611], [8.616, 8.587, 13.532], [10.233, 5.426, 22.844], [3.23, 5.427, 22.842], [3.231, 8.237, 22.895], [8.491, 0.129, 20.884], [1.483, 5.379, 20.885], [10.232, 0.175, 22.842], [1.127, 10.215, 15.296], [9.598, 6.165, 14.983], [8.481, 2.658, 21.082], [3.145, 6.541, 18.784], [5.558, 0.623, 16.921], [5.44, 5.917, 17.114], [1.48, 7.907, 21.084], [1.601, 5.871, 14.482], [3.054, 1.942, 17.288], [3.229, 6.797, 21.369], [6.728, 6.796, 21.37], [1.481, 9.382, 22.47], [8.479, 6.784, 17.345], [10.088, 1.409, 19.211], [6.742, 3.916, 18.873], [4.985, 0.133, 20.884], [10.232, 2.985, 22.891], [8.481, 9.381, 22.469], [6.729, 2.986, 22.893], [1.483, 2.658, 21.08], [1.483, 4.131, 22.469], [8.538, 0.129, 18.794], [3.233, 2.985, 22.894], [9.906, 9.243, 18.772], [4.962, 4.85, 18.757], [6.73, 1.548, 21.369], [10.294, 6.507, 19.262], [8.58, 1.56, 12.835], [8.484, 4.131, 22.469], [6.516, 7.54, 17.595], [0.958, 0.987, 16.883], [6.62, 2.255, 13.368], [10.232, 1.544, 21.368], [4.982, 5.382, 20.883], [6.739, 6.466, 19.298], [10.122, 8.868, 15.868], [6.784, 0.36, 14.406], [3.422, 0.958, 18.95], [8.348, 7.598, 14.927], [1.06, 10.376, 18.975], [5.479, 7.478, 13.688], [3.719, 6.743, 13.354], [3.566, 2.525, 13.097], [1.667, 3.347, 17.445], [8.418, 4.289, 15.152], [0.849, 5.911, 16.972], [6.732, 3.066, 15.22], [3.998, 4.175, 13.727], [8.505, 10.42, 13.781], [5.031, 4.362, 15.39], [5.115, 0.123, 15.147], [7.302, 8.648, 16.036]]}, "structure_after_r2SCAN": {"cell_angstrom": [10.5, 10.5, 28.0], "elements": "O O O O O Si Si O Si Si Si Si O O O O O O Si O O O Si O Si Si O Si Si O O O O O O Si O O O O Si O O O O Si Si Si O O O Si Si Si O O O O O O O Si O O O Si O O Si Si O O Hf O O O Hf Hf O O O O Hf O O Hf O O Hf O Hf O O O Hf O O O O O Hf Hf O O O O O O O Hf O O O O O O O Hf Hf Hf Hf O O O O O Hf O O Hf Hf O O Hf Hf O O Hf Hf O Hf Hf O O O O O W Li Li O Li O Li O O O Li Li W O", "tags": "00011101110100101100001110110011101000110001010010101100001001111000111112211211212111211122221112222112222221121112112221112222221211211211122111111111111111111", "positions_angstrom": [[0.65, 7.372, 8.556], [7.923, 1.244, 8.785], [8.606, 9.774, 5.772], [4.351, 1.492, 13.742], [2.941, 0.757, 10.879], [8.357, 6.486, 9.756], [7.054, 9.508, 6.215], [6.855, 3.7, 9.97], [8.003, 2.863, 9.134], [3.806, 5.258, 12.385], [3.577, 5.791, 7.147], [2.363, 7.157, 14.121], [9.646, 9.429, 8.08], [1.666, 3.479, 5.22], [9.074, 7.901, 10.045], [0.365, 2.667, 7.318], [0.191, 1.029, 13.772], [10.162, 3.844, 15.059], [6.63, 6.561, 6.95], [2.725, 1.775, 6.842], [2.504, 6.864, 6.548], [7.392, 6.573, 8.395], [2.868, 7.752, 17.062], [0.359, 1.1, 11.242], [6.628, 4.766, 11.236], [6.426, 0.661, 8.522], [5.336, 0.658, 9.722], [10.268, 3.972, 10.521], [10.016, 9.482, 6.512], [9.395, 3.806, 5.448], [9.334, 2.798, 9.977], [9.53, 5.347, 10.015], [3.038, 7.06, 15.609], [0.58, 0.2, 6.329], [5.034, 2.337, 11.612], [1.262, 1.297, 7.331], [8.175, 3.65, 7.76], [7.003, 2.709, 5.521], [7.203, 4.057, 12.553], [2.71, 4.864, 11.255], [0.353, 3.848, 6.172], [1.536, 0.612, 8.76], [5.041, 6.431, 7.239], [10.415, 3.464, 12.103], [3.737, 4.37, 6.401], [0.13, 5.374, 14.978], [5.783, 1.675, 5.83], [3.136, 2.977, 5.836], [7.344, 6.188, 10.955], [4.432, 2.27, 5.103], [3.621, 2.971, 9.545], [7.929, 3.869, 6.174], [2.672, 4.305, 9.731], [1.431, 0.33, 10.343], [6.676, 9.743, 7.788], [6.801, 7.912, 6.045], [5.627, 1.62, 7.465], [6.175, 0.134, 5.389], [6.602, 9.253, 18.321], [0.434, 5.36, 6.788], [0.163, 8.031, 6.095], [10.333, 8.56, 9.283], [0.86, 9.294, 10.311], [5.132, 5.33, 11.456], [1.525, 8.681, 16.996], [0.928, 6.899, 7.001], [2.892, 5.455, 8.579], [7.207, 5.324, 6.063], [4.234, 1.683, 10.382], [10.065, 1.851, 12.464], [1.134, 3.842, 9.683], [4.527, 9.052, 14.096], [1.225, 5.002, 18.319], [1.18, 0.182, 20.412], [9.924, 8.287, 22.422], [8.152, 3.924, 16.689], [6.549, 2.62, 16.87], [2.927, 1.598, 20.896], [2.933, 0.415, 15.499], [9.916, 4.05, 18.452], [6.428, 0.228, 22.367], [6.697, 6.645, 13.968], [9.925, 6.847, 20.899], [4.47, 3.228, 16.85], [2.93, 4.103, 18.817], [8.203, 5.226, 18.28], [4.675, 7.961, 20.609], [8.203, 1.327, 16.665], [9.915, 2.67, 16.912], [6.388, 1.317, 18.726], [4.676, 9.434, 21.997], [8.187, 5.433, 20.413], [2.926, 0.229, 22.368], [8.173, 7.959, 20.611], [4.918, 10.383, 18.386], [4.233, 8.631, 17.397], [1.714, 8.617, 13.971], [6.422, 8.287, 22.425], [4.676, 2.713, 20.605], [6.428, 5.478, 22.368], [4.676, 4.184, 21.996], [10.077, 7.814, 17.136], [8.28, 8.696, 13.095], [9.929, 5.478, 22.372], [2.926, 5.479, 22.37], [2.927, 8.289, 22.423], [8.187, 0.181, 20.413], [1.178, 5.431, 20.413], [9.928, 0.227, 22.37], [0.945, 10.148, 15.063], [9.312, 6.232, 14.47], [8.177, 2.71, 20.61], [2.749, 6.669, 18.309], [5.294, 0.68, 16.519], [5.153, 5.946, 16.672], [1.176, 7.96, 20.612], [1.325, 5.89, 14.004], [2.767, 1.996, 16.877], [2.925, 6.849, 20.898], [6.424, 6.848, 20.899], [1.176, 9.434, 21.998], [8.177, 6.821, 16.861], [9.76, 1.468, 18.763], [6.473, 3.953, 18.481], [4.681, 0.186, 20.412], [9.928, 3.037, 22.42], [8.177, 9.433, 21.998], [6.424, 3.038, 22.421], [1.179, 2.71, 20.608], [1.179, 4.183, 21.997], [8.248, 0.158, 18.332], [2.928, 3.038, 22.422], [9.638, 9.294, 18.294], [4.69, 4.869, 18.312], [6.425, 1.6, 20.897], [9.988, 6.556, 18.786], [8.454, 1.624, 12.637], [8.18, 4.183, 21.997], [6.211, 7.592, 17.134], [0.74, 1.007, 16.596], [6.463, 2.265, 13.097], [9.928, 1.597, 20.896], [4.677, 5.434, 20.411], [6.447, 6.514, 18.827], [9.766, 8.902, 15.418], [6.573, 0.399, 14.091], [3.141, 1.036, 18.541], [8.044, 7.666, 14.461], [0.72, 10.537, 18.478], [5.24, 7.6, 13.106], [3.496, 6.782, 12.967], [3.329, 2.68, 12.839], [1.389, 3.418, 16.968], [8.069, 4.367, 14.576], [0.528, 5.969, 16.482], [6.424, 3.086, 14.895], [3.901, 4.243, 13.588], [8.409, 10.517, 13.72], [4.845, 4.518, 15.177], [4.868, 0.131, 14.738], [6.997, 8.704, 15.598]]}, "run_times": ["melt and quench of 2 cells with the learned potential PET-MAD, 64 runs (161 atoms): 2,930 to 5,419 s each on 4 vCPUs (AMD EPYC, Intel Xeon).", "r²SCAN relaxation, 127 runs (161 atoms): 95 to 744 s each on 16 vCPUs (AMD EPYC, Intel Xeon).", "HSE06 single point, 4 runs (161 atoms): 447 to 603 s each on 16 vCPUs (AMD EPYC, Intel Xeon)."]}